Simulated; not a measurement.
{"formula": "Pb2V2O5(SeO3)2", "space_group": "P-1", "property": "relaxed structure and formation energy", "method": {"name": "r²SCAN", "program": "dft", "known_error": "On oxides and halides in our tests, it missed measured formation enthalpies by 0.07 eV per atom and volumes by 1% on average. Its competing phases and elements may have used any of our builds. Put on one zero, their energies agreed within 0.13 meV per atom in nine of ten, but about one magnetic run in fifty ended in another state."}, "notes": ["A learned potential took the relaxation's first steps, and DFT finished it. No distortion of lower symmetry was looked for, except any that an order of spins or orbitals brings, so the crystal may be unstable against one.", "The values with spin–orbit coupling rest on a further run, with no atom moved. All the others leave it out. In our tests on four compounds of Pb, formation energies lay 0.12 eV per atom below measured enthalpies on average without the coupling, and 0.03 below with it.", "The hull is built from a list of measured and predicted phases of these elements, in the same method. Most of those were relaxed by a learned potential and then loosely by DFT, which in a few left the potential's cell as it was.", "In our tests the cohesive energies of 22 transition metals missed by 0.4 eV per atom on average, and a compound carries its elements' errors in proportion.", "Without spin–orbit coupling, which lowers free atoms of Tl, Pb, Bi and Po, the cohesive energy is too high.", "A label such as Pb1 counts that element's sites, in the structure's order.", "The formation energy is relative to fcc Pb, bcc V, trigonal Se and O₂ molecules.", "Our list of phases has no other structure of this formula, so none was compared.", "In our tests on thirteen oxides of pentavalent V, the gap in r²SCAN was from 13% narrower than the measured one to 30% wider, and more often wider."], "values": {"formation_energy_eV_per_atom": -1.696, "energy_above_hull_meV_per_atom": 0, "cohesive_energy_eV_per_atom": 4.71, "band_gap_eV": 2.65, "gap_is_direct": false, "least_direct_gap_eV": 2.7, "density_g_per_cm3": 5.88, "volume_Å3_per_atom": 14.12, "magnetic_order": "none", "formation_energy_with_spin_orbit_eV_per_atom": -1.654, "band_gap_with_spin_orbit_eV": 2.63, "least_direct_gap_with_spin_orbit_eV": 2.69, "dimensions_of_bonding": 3, "is_polar": false, "nearest_neighbours_Å": {"V–O": 1.61, "Se–O": 1.68, "Pb–O": 2.38}, "neighbours": {"Pb1": "6 O at 2.38 to 2.82 Å [2 more O at 3.11 to 3.15 Å]", "Pb2": "8 O at 2.46 to 2.90 Å [1 more O at 3.36 Å]", "V1": "6 O (5 at 1.64 to 2.09 and 1 at 2.40 Å) [VO₆ octahedron, uneven bonds, angles 72 to 103°]", "V2": "6 O at 1.61 to 2.35 Å [VO₆ octahedron, uneven bonds, angles 76 to 108°]", "Se1 and Se2": "3 O at 1.68 to 1.76 Å [SeO₃ trigonal pyramid]", "O1": "1 Se at 1.69 Å and 3 Pb (1 at 2.56, 1 at 2.87 and 1 at 2.90 Å)", "O2": "1 V at 1.61 Å", "O3": "1 V at 1.68 Å and 2 Pb at 2.44 and 2.50 Å", "O4": "1 Se at 1.68 Å and 2 Pb at 2.46 and 2.82 Å", "O5": "1 V at 1.64 Å and 2 Pb at 2.63 and 2.84 Å", "O6": "1 Se at 1.72 Å and 2 Pb at 2.38 and 2.60 Å", "O7": "3 V (1 at 1.85, 1 at 1.86 and 1 at 2.35 Å, the nearest two 117° apart)", "O8": "2 V at 1.72 and 2.09 Å (107° apart) and 1 Pb at 2.58 Å", "O9": "1 Se at 1.72 Å, 2 V at 2.14 and 2.40 Å and 1 Pb at 2.79 Å", "O10": "1 Se at 1.76 Å, 1 V at 1.97 Å (Se–O–V 128°) and 1 Pb at 2.54 Å", "O11": "1 Se at 1.74 Å and 1 V at 1.97 Å (Se–O–V 120°)"}, "shortest_distances_of_other_pairs_Å": {"V–V": 3.08, "Pb–V": 3.65, "Pb–Pb": 3.89}, "lowest_mixture_of_other_formulas": [{"formula": "Pb4V2O4(Se2O5)(SeO3)4", "space_group": "Fdd2", "share_of_atoms": 0.647, "formation_energy_eV_per_atom": -1.356, "structure_is_from": "the Materials Project"}, {"formula": "Pb2V2O7", "space_group": "P2_1/c", "share_of_atoms": 0.216, "formation_energy_eV_per_atom": -2.194, "structure_is_from": "the Materials Project"}, {"formula": "V2O5", "space_group": "P4/n", "share_of_atoms": 0.137, "formation_energy_eV_per_atom": -2.478, "structure_is_from": "our own calculations"}], "energy_above_that_mixture_meV_per_atom": -5}, "measured": ["Measured at an unlisted temperature: a = 6.832 Å, b = 7.181 Å, c = 9.857 Å, α = 96.03°, β = 93.66° and γ = 95.45° (Li et al., Inorganic Chemistry, 2010; COD 4315913). The relaxed volume is 0.6% larger. In the measured cell, the relaxed fractional coordinates put every atom within 0.05 Å of its measured place.", "Measured on Pb2V2Se2O11 (triclinic): band gap 2.39 eV.", "Measured: density 5.914 g/cm³ (triclinic, from X-ray cell).", "Measured: volume 14.04 Å³/atom (293 K, diffraction)."], "structure": {"cell": {"a": 6.864, "b": 7.191, "c": 9.865, "alpha": 96.62, "beta": 93.55, "gamma": 95.54}, "sites": [["Pb", "2i", 0.1308, 0.4494, 0.2516], ["Pb", "2i", 0.1761, 0.1435, 0.8937], ["V", "2i", 0.333, 0.9433, 0.2474], ["V", "2i", 0.3403, 0.8387, 0.5507], ["Se", "2i", 0.3347, 0.661, 0.9525], ["Se", "2i", 0.3407, 0.4032, 0.5993], ["O", "2i", 0.119, 0.75, 0.9224], ["O", "2i", 0.1204, 0.7327, 0.532], ["O", "2i", 0.1345, 0.7827, 0.2253], ["O", "2i", 0.23, 0.3945, 0.7458], ["O", "2i", 0.2575, 0.1216, 0.1764], ["O", "2i", 0.2659, 0.471, 0.0364], ["O", "2i", 0.3328, 0.0226, 0.4328], ["O", "2i", 0.3666, 0.9745, 0.7078], ["O", "2i", 0.4472, 0.7008, 0.3709], ["O", "2i", 0.4512, 0.819, 0.0893], ["O", "2i", 0.4609, 0.6306, 0.6261]], "relaxed_in": "r²SCAN", "before_relaxation": {"source": "a measured one from the Crystallography Open Database", "space_group": "P-1", "cell": {"a": 6.832, "b": 7.181, "c": 9.857, "alpha": 96.03, "beta": 93.66, "gamma": 95.45}, "sites": [["Pb", "2i", 0.1366, 0.4492, 0.2531], ["Pb", "2i", 0.1778, 0.1435, 0.8967], ["V", "2i", 0.3343, 0.9421, 0.2479], ["V", "2i", 0.3427, 0.8411, 0.5517], ["Se", "2i", 0.3335, 0.6621, 0.953], ["Se", "2i", 0.3416, 0.403, 0.6021], ["O", "2i", 0.1173, 0.7511, 0.9223], ["O", "2i", 0.1202, 0.7345, 0.5298], ["O", "2i", 0.1332, 0.785, 0.2276], ["O", "2i", 0.2287, 0.3922, 0.7468], ["O", "2i", 0.2608, 0.1207, 0.175], ["O", "2i", 0.2685, 0.4733, 0.0389], ["O", "2i", 0.3345, 0.0283, 0.4327], ["O", "2i", 0.3615, 0.972, 0.7088], ["O", "2i", 0.4472, 0.7025, 0.3676], ["O", "2i", 0.451, 0.8193, 0.0872], ["O", "2i", 0.4632, 0.6279, 0.6275]]}}, "notes_on_the_results": {"notes": ["Through its 6 O, Pb1 shares a face with 1 Pb, edges with 1 Pb and 1 V, and corners with 1 Pb (Pb–O–Pb 116°), 2 V and 4 Se. Through its 8 O, Pb2 shares a face with 1 Pb, edges with 2 Pb and 1 V, and corners with 1 Pb, 3 V and 5 Se. Through its 6 O, V1 shares edges with 2 Pb and 2 V, and corners with 3 Pb and 2 Se. Through its 6 O, V2 shares edges with 3 V, and corners with 2 Pb and 2 Se. Through its 3 O, Se1 shares corners with 6 Pb and 1 V. Through its 3 O, Se2 shares corners with 3 Pb and 3 V.", "The V₂O₅ in the mixture lies 12 meV per atom below a measured form, which is in space group Pmmn (COD 2020756).", "The relaxed crystal is itself among the listed phases, one from the Materials Project, and the Materials Project or the COD lists a sample in its space group.", "No moments survive from a start with parallel spins.", "The band gap is indirect, from a point near k = (0.34, 0.11, −0.43) to a point near k = (−0.44, 0.37, 0.36). The least direct gap lies at a point near k = (0.45, 0.34, −0.57). Here k is in the reciprocal axes of the conventional cell."]}, "run_times": {"relaxation_and_ground_state": ["The learned potential PET-OMat, first guess at the structure, which DFT may not use (34 atoms): 12 s on 4 vCPUs (AMD EPYC).", "r²SCAN single point, 3 runs (34 atoms): from 9 s (18 k-points) to 67 s (96 k-points) on 16 vCPUs, summing to 97 s.", "r²SCAN relaxation (34 atoms, 24 k-points, 9 steps): 19 s on 16 vCPUs (AMD EPYC).", "r²SCAN single point with band energies, 3 runs (34 atoms, 24 k-points): from 19 s (bands at 92 k-points) to 26 s (bands at 30 k-points) on 16 vCPUs, summing to 71 s.", "r²SCAN+SOC single point with band energies (34 atoms, 18 k-points, bands at 18 k-points): 31 s on 16 vCPUs (AMD EPYC).", "Together these used 59 vCPU-minutes."]}}